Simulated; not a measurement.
{"formula": "GdNi2Ir3", "space_group": "P6/mmm", "property": "relaxed structure and formation energy", "method": {"name": "r²SCAN", "program": "our DFT code", "known_error": "On alloys and other crystals with few anions or none in our tests, it missed measured formation enthalpies by 0.05 eV per atom and volumes by 1.5% on average. Its competing phases and elements may have used any of our builds. Put on one zero, their energies agreed within 0.13 meV per atom in nine of ten, but about one magnetic run in fifty ended in another state."}, "notes": ["A learned potential took the relaxation's first steps, and DFT finished it. No distortion of lower symmetry was looked for, except any that an order of spins or orbitals brings, so the crystal may be unstable against one.", "The values with spin–orbit coupling rest on a further run, with no atom moved and the spins started along c. All the others leave it out. In our tests on six compounds, our DFT code and VASP differed by 0.01 eV per atom on average in the coupling's effect on the formation energy.", "The hull is built from a list of measured and predicted phases of these elements, in the same method. Most of those were relaxed by a learned potential and then loosely by DFT, which in a few left the potential's cell as it was.", "In our tests the cohesive energies of 22 transition metals missed by 0.4 eV per atom on average, and a compound carries its elements' errors in proportion.", "The states at the Fermi level are averaged over about 0.1 eV.", "The formation energy is relative to ferromagnetic hcp Gd, ferromagnetic fcc Ni and fcc Ir.", "Our list of phases has no other structure of this formula, so none was compared.", "r²SCAN can choose the wrong magnetic order in a metal."], "caution": "Some of these results are doubtful; see the notes after them.", "values": {"formation_energy_eV_per_atom": -0.431, "energy_above_hull_meV_per_atom": 3, "cohesive_energy_eV_per_atom": 6.21, "band_gap_eV": 0.0, "states_at_fermi_level_per_eV_per_atom": 0.77, "unenhanced_sommerfeld_coefficient_mJ_per_K2_per_mol_of_atoms": 1.82, "density_g_per_cm3": 15.01, "volume_Å3_per_atom": 15.69, "magnetic_order": "ferromagnetic", "kind_of_order_is_decided_in_this_method": false, "net_moment_μB_per_formula_unit": 6.86, "formation_energy_with_spin_orbit_eV_per_atom": -0.446, "band_gap_with_spin_orbit_eV": 0.0, "states_at_fermi_level_with_spin_orbit_per_eV_per_atom": 0.78, "dimensions_of_bonding": 3, "is_polar": false, "nearest_neighbours_Å": {"Ni–Ir": 2.51, "Gd–Ni": 3.0}, "neighbours": {"Gd": "6 Ni at 3.00 Å and 12 Ir at 3.29 Å", "Ni": "6 Ir at 2.51 Å, 3 Gd at 3.00 Å and 3 Ni at 3.00 Å", "Ir": "4 Ni at 2.51 Å, 4 Ir at 2.60 Å and 4 Gd at 3.29 Å [icosahedron]"}, "lowest_mixture_of_other_formulas": [{"formula": "Gd2Ni2Ir5", "space_group": "R-3m", "share_of_atoms": 0.75, "formation_energy_eV_per_atom": -0.574, "structure_is_by_analogy": true}, {"formula": "NiIr", "space_group": "I4_1/amd", "share_of_atoms": 0.167, "formation_energy_eV_per_atom": -0.021, "structure_is_from": "Alexandria"}, {"formula": "Ni", "share_of_atoms": 0.083}], "energy_above_that_mixture_meV_per_atom": 3}, "structure": {"cell": {"a": 5.201, "c": 4.02}, "sites": [["Gd", "1a", 0, 0, 0], ["Ni", "2c", "1/3", "2/3", 0], ["Ir", "3g", 0.5, 0, 0.5]], "relaxed_in": "r²SCAN", "before_relaxation": {"source": "a guess, made by putting other elements into a known structure and scaling its cell", "space_group": "P6/mmm", "cell": {"a": 5.206, "c": 4.021}, "sites": [["Gd", "1a", 0, 0, 0], ["Ni", "2c", "1/3", "2/3", 0], ["Ir", "3g", 0.5, 0, 0.5]]}}, "notes_on_the_results": {"notes": ["The relaxed crystal is itself among the listed phases, one from our own calculations.", "The magnetic order is undecided, since the lowest states are too close to rank with confidence."]}, "run_times": {"relaxation_and_ground_state": ["The learned potential PET-OMat, first guess at the structure, which DFT may not use (6 atoms): 12 s on 4 vCPUs (Intel Xeon).", "Our DFT code, r²SCAN single point, 8 runs (spin-polarised): from 12 s (6 atoms, 150 k-points) to 40 s (12 atoms, 216 k-points, light settings) on 4 vCPUs (Intel Xeon), summing to 2.6 min.", "Our DFT code, r²SCAN single point, 2 runs (12 atoms, spin-polarised): 20 s (240 k-points, light settings) and 21 s (600 k-points) on 16 vCPUs (Intel Xeon).", "Our DFT code, r²SCAN relaxation (6 atoms, 441 k-points, spin-polarised, 5 steps): 24 s on 4 vCPUs (Intel Xeon).", "Our DFT code, r²SCAN single point with band energies (6 atoms, 1,200 k-points, bands at 209 k-points, spin-polarised): 23 s on 16 vCPUs (AMD EPYC).", "Our DFT code, r²SCAN single point with density of states (6 atoms, 252 k-points, 2,016-point k-mesh for the density of states, spin-polarised): 23 s on 4 vCPUs (Intel Xeon).", "Our DFT code, r²SCAN+SOC single point with density of states (6 atoms, 252 k-points, 2,016-point k-mesh for the density of states): 21 s on 16 vCPUs (Intel Xeon).", "Together these used 37 vCPU-minutes."]}}